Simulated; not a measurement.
{"formula": "CoRuAl2", "space_group": "Fm-3m", "property": "magnetic ground state among collinear orders", "method": {"name": "r²SCAN", "program": "dft", "known_error": "On metals of V to Ni other than oxides and halides in our tests, it told rightly whether a magnet has a net moment or is an antiferromagnet in 82 of 96, made strong magnets' net moments 14% too large on average, and gave moments to 13 of 22 that have no magnetic order. Its competing phases and elements may have used one too. Put on one zero, their energies agreed within 0.13 meV per atom in nine of ten, but about one magnetic run in fifty ended in another state."}, "notes": ["The moments are spins alone, and a site's is that within a sphere whose radius is about 0.4 of its atom's shortest bond.", "Plain r²SCAN's moments in the antiferromagnetic metals that we tested were about right where the measured ones are large, but 1 to 2 μB too high where those are about 2 μB or less. Plain r²SCAN also gives moments, small or large, to many metals that have no magnetic order."], "caution": "Some of these results are doubtful; see the notes after them.", "structure": {"cell": {"a": 5.832}, "sites": [["Co", "4a", 0, 0, 0], ["Ru", "4b", 0.5, 0.5, 0.5], ["Al", "8c", 0.25, 0.25, 0.25]], "relaxed_in": "r²SCAN", "starting_structure": "a calculated one from the Open Quantum Materials Database"}, "values": {"magnetic_order": "antiferromagnetic", "kind_of_order_is_decided_in_this_method": true, "net_moment_μB_per_formula_unit": 0.0, "site_moments_μB": {"Co": [0.61, -0.61]}, "list_of_orders": [{"order": "the ground state's order (spins opposed in half of the Co–Co pairs at 4.12 Å)", "energy_meV_per_magnetic_atom": -4.4}, {"order": "no moments", "energy_meV_per_magnetic_atom": 0}]}, "ground_state": {"method": "r²SCAN", "program": "dft", "energy_above_hull_meV_per_atom": 0}, "notes_on_the_results": {"notes": ["By their coarse meshes of k-points, the list's energies can be several meV off.", "Spins are opposed in half of the Co–Co pairs at 4.12 Å and in all at 5.83 Å. The spins form alternating (111) layers, 3.4 Å apart. Only some starts reach its moments, and DFT often gives such a metal moments that the real one lacks, so this one's may not be real.", "This is the lowest state found from six collinear starts. The list's distances and energies, per Co, are from rougher runs with fewer k-points, on the structure relaxed from parallel spins. With the two compared states relaxed and with the full k-points, this state lies 8.1 meV per Co below the state without moments."]}}